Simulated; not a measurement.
{"formula": "Rb2Cu2TiS4", "space_group": "P4_2/mcm", "property": "the gap in a hybrid whose share of exact exchange follows the crystal's screening", "method": {"name": "a dielectric-dependent hybrid, starting from the crystal as relaxed in r²SCAN", "program": "dft", "run_in": "DD-r²SCANH with spin–orbit coupling", "in_general": "DD-r²SCANH is r²SCAN with a share 1/ε∞ of exact exchange at every range. Elements beyond Ni bring spin–orbit coupling, except beside some lanthanides. Zero-point motion, narrowing wide gaps by up to 1 eV, is omitted. Allowing for both, over 39 solids (Riemelmoser et al., 2026, Nat. Commun. 17, 8323) its mean error was 0.1 eV for gaps under 4.5 eV and 0.4 above. HSE06 rivals it only below 2 eV. The DFT code gives the permittivity and the levels, and our own scripts find the band edges among them.", "caveats": ["This hybrid has no fitted number, but its authors chose r²SCAN as its base by agreement with measured band gaps, and this crystal may have been among those compared."]}, "notes": ["The DFT code calculated the crystal as relaxed in r²SCAN, with no atom moved, in the dielectric-dependent hybrid DD-r²SCANH, which here is r²SCAN with 20.2% exact exchange at every range."], "structure": {"cell": {"a": 5.591, "c": 13.294}, "sites": [["Rb", "4i", 0.2611, 0.2611, 0], ["Cu", "4e", 0, 0.5, 0.25], ["Ti", "2b", 0, 0, 0.25], ["S", "8o", 0.2387, 0.2387, 0.3454]], "relaxed_in": "r²SCAN", "starting_structure": "a measured one from the Crystallography Open Database"}, "values": {"band_gap_by_DD-r²SCANH_in_eV": 3.17, "excess_of_the_least_direct_gap_over_the_band_gap_by_DD-r²SCANH_in_eV": 0.4, "electronic_permittivity_by_r²SCAN": 4.96}, "notes_on_the_results": {"notes": ["That share is the inverse of the electronic permittivity, which by perturbation theory in r²SCAN is 4.96, the mean of the principal values 3.97, 5.46 and 5.46.", "Band gap in DD-r²SCANH, with spin–orbit coupling: 3.17 eV, indirect, from M to Γ. The least direct gap is 3.57 eV, at Γ. Without the coupling the band gap is the same. The change that the coupling makes was found on a coarser k-mesh."]}, "run_times": {"this_calculation": ["r²SCAN DFPT permittivity and Born charges with their ground state (18 atoms, 32 k-points, further k-points of its own for the field's response): 22 s on 16 vCPUs (AMD EPYC).", "r²SCAN-based global hybrid single point with band energies, 2 runs (18 atoms): 61 s (32 k-points, bands at 1 k-point) and 67 s (18 k-points, bands at 5 k-points) on 16 vCPUs (AMD EPYC).", "r²SCAN+SOC single point with band energies (18 atoms, 16 k-points, with a search for the band edges over many further k-points): 19 s on 16 vCPUs (AMD EPYC).", "r²SCAN-based global hybrid+SOC single point with band energies (18 atoms, 18 k-points, bands at 2 k-points): 8.3 min on 16 vCPUs (Intel Xeon).", "Together these used 3.0 vCPU-hours."]}}